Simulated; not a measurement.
{"formula": "AgCd2GaS4", "space_group": "Pmn2_1", "property": "barrier to an ion's migration", "of": {"ion": "Ag", "charge": 1, "mechanism": "vacancy", "path": "the easiest"}, "method": {"name": "HSE06 in a supercell, on paths from nudged elastic bands in the learned potential PET-MAD", "program": "The DFT code, with UPET 0.3.1 and ASE 3.30 for the paths", "known_error": "In our tests on 21 barriers of charged defects in insulators, nearly all of them vacancies, HSE06 missed the measured one by 0.16 eV on average and was too low in 17, where r²SCAN missed by 0.13 eV."}, "notes": ["The barrier is the least energy, above the lowest form of one isolated vacancy, at which the hops that were found join into an endless path. The energy to make the vacancy, its binding to other defects, and zero-point motion are left out.", "The supercell has 64 atoms and repeats every 12.6 Å, with the crystal's lattice held. The vacancy is made by removing Ag⁺, against a uniform background charge, so no polaron goes with it. The lattice is r²SCAN's, and HSE06's own could give another barrier. The potential has no notion of charge, so its own energies may be those of another charge.", "The potential's own values and the size corrections come from structures that the learned potential PET-MAD relaxed and DFT didn't. The potential was trained on r²SCAN, and has no notion of charge.", "Each energy has its own size correction, for the strain between the defect and its periodic copies, which the potential finds in a cell of 256 atoms.", "HSE06 samples the supercell's whole zone with one special k-point.", "Fixed settings of the search for hops, unless a run says otherwise: BFGS relaxes the defect's forms to 0.015 eV/Å or for 150 steps, whichever comes first. A band starts with 5 to 9 images between its ends, and has springs of 1 eV/Å² and the improved tangent. FIRE moves it to 0.3 eV/Å or for 25 steps, and then, with its top image climbing and looser limits for the others, to 0.04 eV/Å or for 80 steps. A band that passes a resting place is split there. A top image that hasn't settled is then moved on its own, by BFGS. A hop is given up if its ends relax to other places, if over 0.12 eV/Å is left on its top image, or if an atom jumps over 2.2 Å between images. In a larger cell BFGS relaxes each form and saddle to 0.01 eV/Å or for 110 steps, with a saddle kept from moving along its band. Any band still running 120 minutes into the search is stopped, and so is any relaxation at 180 minutes.", "Fixed settings of DFT's correction of a hop: it takes up to 10 quasi-Newton steps, which start from the potential's force constants and move no atom over 0.2 Å. They end once the next is predicted to change the energy by under 0.02 eV, or 0.06 after the last that is allowed, and that change is added. A saddle whose first forces reach 0.15 eV/Å (rms) is also tested by a step off it, if any step is left. HSE06 takes its own such steps after the semilocal functional's, from that one's geometry and force constants wherever it has settled the cell.", "The remaining notes are on the crystal's structure and ground state.", "r²SCAN puts Cu's and Ag's filled d levels too high, so such a compound's gap is typically 0.6 to 1.1 eV too narrow, and can close."], "values": {"barrier_eV": 1.27, "path_crosses_the_crystal": "in the ac plane", "hops_calculated_in_DFT": [{"between": "two Ag sites", "length_Å": 5.71, "saddle_above_the_lowest_form_eV": 1.27}], "neighbours_of_the_moving_ion": {"at_the_limiting_saddle": "3 S at 2.55 to 2.64 Å and 2 Cd at 2.87 to 3.04 Å", "nearest_other_atom_there": "Ga at 2.89 Å", "nearest_S_there_had_they_not_moved": "2.40 to 2.64 Å", "nearest_S_when_it_is_on_its_lattice_site": "4 at 2.57 Å"}, "size_correction_in_the_barrier_eV": -0.04, "by_the_learned_potential_alone": {"barrier_eV": 1.18, "energies_along_the_limiting_hop_without_size_correction_eV": [0.0, 0.13, 0.42, 0.79, 1.07, 1.22, 1.1, 0.75, 0.44, 0.15, 0.0], "limiting_hop_bows_by_Å": 0.3}}, "structure": {"cell": {"a": 8.178, "b": 6.926, "c": 6.631}, "sites": [["Ag", "2a", 0, 0.1596, 0], ["Cd", "4b", 0.2472, 0.3239, 0.496], ["Ga", "2a", 0, 0.8228, 0.4998], ["S", "2a", 0, 0.1338, 0.6146], ["S", "2a", 0, 0.8201, 0.1557], ["S", "4b", 0.2324, 0.6749, 0.6125]], "relaxed_in": "r²SCAN", "starting_structure": "a measured one from the Crystallography Open Database"}, "ground_state": {"method": "r²SCAN", "program": "dft", "energy_above_hull_meV_per_atom": 0, "magnetic_order": "none"}, "notes_on_the_results": {"notes": ["For the vacancy, DFT's energy is that of a structure which the potential relaxed and DFT didn't, since DFT's forces on it were already small.", "For comparison, r²SCAN by the DFT code puts the limiting saddle 1.20 eV above the same form of the vacancy, with the same correction for the cell's size, where HSE06 has 1.27. The semilocal functional's forces were already small for the vacancy and the saddle, which it left as the potential had relaxed them.", "On the vacancy as the potential had relaxed it, HSE06 found forces of 0.05 eV/Å (rms), so small that the gain from relaxing was only estimated. On the saddle as the potential had relaxed it, HSE06 found forces of 0.06 eV/Å (rms), and took 1 step, which moved atoms by up to 0.05 Å.", "HSE06's barrier was sought only for the easiest path. In the semilocal functional, the easiest path takes 1.20 eV, and joining hops into one network in all three directions takes 1.80 eV, by a calculation that rests partly on structures which only the potential relaxed.", "In the supercell the potential has 1.22 eV for the saddle that limits its own easiest path, and on the same structures, with no atom moved, a second potential, PET-OMat, has 1.28 eV.", "The search follows a limited number of forms and hops, and can miss a lower path. Of 7 candidate hops, all were followed to a saddle."]}, "run_times": {"this_property": ["HSE06 single point, 4 runs: from 16 s (16 atoms, 18 k-points) to 62 s (63 atoms, 1 k-point, charged cell) on 16 vCPUs (AMD EPYC), summing to 3.3 min.", "r²SCAN single point, 3 runs: from 16 s (16 atoms, 18 k-points) to 35 s (63 atoms, 1 k-point, charged cell) on 4 vCPUs (AMD EPYC), summing to 86 s.", "The learned potential PET-MAD, relaxations and nudged elastic bands for a vacancy's hops (63 atoms, at least 7 paths, minima and saddles relaxed again with 255 atoms): 19 min on 16 vCPUs (Intel Xeon).", "The learned potential PET-MAD, finite-difference Hessian to precondition DFT's steps, 2 runs (63 atoms): 36 to 38 s each on 4 vCPUs (Intel Xeon).", "Together these used 6.1 vCPU-hours."]}}